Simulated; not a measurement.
{"formula": "NaAm3I8", "space_group": "R-3m", "property": "relaxed structure and formation energy", "method": {"name": "r²SCAN+rVV10", "program": "dft", "known_error": "On compounds of Pa to Cm in our tests, with or without rVV10, it missed over 50 measured formation enthalpies by 0.07 to 0.08 eV per atom and 147 volumes by 2.2% on average."}, "notes": ["DFT took every step of the relaxation. No distortion of lower symmetry was looked for, except any that an order of spins or orbitals brings, so the crystal may be unstable against one.", "The values with spin–orbit coupling rest on a further run, with no atom moved and the spins started along c. All the others leave it out. With Pa to Cm we haven't tested the coupling's effect on the formation energy against measurement, and it can differ much between functionals and between programs.", "The hull is built from a list of measured and predicted phases of these elements, in the same method. Most of those were relaxed by a learned potential and then loosely by DFT, which in a few left the potential's cell as it was.", "In our tests the cohesive energies of Th to Cm missed by up to 1 eV per atom.", "The density takes Am's mass number as 243.", "The states at the Fermi level are averaged over about 0.1 eV.", "A label such as I1 counts that element's sites, in the structure's order.", "Nearly all the compounds of Am from which the hull is built are copies of like elements' compounds, so a missing competing phase is likelier than usual.", "A partly filled 5f shell has several states in r²SCAN, and a calculation can end in one that is up to 0.1 eV per atom above the lowest, with another gap and another ranking of the magnetic orders. In our tests, r²SCAN's volumes for metals with moments on americium ran from 4 to 15% too large. In our tests against measurement, r²SCAN bound trivalent americium too weakly, by about 0.8 eV for each Am atom, and tetravalent by 0.4. So it can make americium divalent where it really isn't.", "The moments on americium are the spins alone, without the orbital moment. In trivalent americium, the usual kind, the orbital moment cancels the spin, so americium may really have no moment.", "Americium has no stable isotope, so this crystal is radioactive.", "Without a U, r²SCAN+rVV10 can turn an insulating oxide or halide with moments into a metal.", "r²SCAN+rVV10 can give a metal moments that are too large, or that the real one lacks, and can choose the wrong order."], "caution": "Some of these results are doubtful; see the notes after them.", "structure": {"cell": {"a": 9.07, "c": 21.092}, "sites": [["Na", "3a", 0, 0, 0], ["Am", "9e", 0.5, 0, 0], ["I", "6c", 0, 0, 0.2451], ["I", "18h", 0.166, 0.834, 0.5815]], "relaxed_in": "r²SCAN+rVV10", "before_relaxation": {"source": "a guess, made by putting other elements into another crystal's structure, with its cell estimated from like compounds, by learned potentials and a fit to DFT's volumes", "space_group": "C2/m", "cell": {"a": 15.507, "b": 8.958, "c": 9.17, "beta": 125.3}, "sites": [["Na", "2a", 0, 0, 0], ["Am", "2b", 0, 0.5, 0], ["Am", "4e", 0.25, 0.25, 0], ["I", "4i", 0.2461, 0, 0.233], ["I", "4i", 0.2492, 0, 0.7538], ["I", "8j", 0.0035, 0.2497, 0.767]]}}, "values": {"formation_energy_eV_per_atom": -1.547, "energy_above_hull_meV_per_atom": 0, "cohesive_energy_eV_per_atom": 3.27, "band_gap_eV": 0.0, "states_at_fermi_level_per_eV_per_atom": 0.79, "unenhanced_sommerfeld_coefficient_mJ_per_K2_per_mol_of_atoms": 1.85, "density_g_per_cm3": 5.86, "volume_Å3_per_atom": 41.74, "magnetic_order": "ferromagnetic", "kind_of_order_is_decided_in_this_method": false, "net_moment_μB_per_formula_unit": 20.0, "formation_energy_with_spin_orbit_eV_per_atom": -1.517, "band_gap_with_spin_orbit_eV": 0.0, "states_at_fermi_level_with_spin_orbit_per_eV_per_atom": 1.45, "dimensions_of_bonding": 2, "is_polar": false, "nearest_neighbours_Å": {"Am–I": 3.17, "Na–I": 3.18}, "neighbours": {"Na": "6 I at 3.18 Å [NaI₆ octahedron]", "Am": "6 I (4 at 3.17 and 2 at 3.21 Å) [AmI₆ octahedron]", "I1": "3 Am at 3.21 Å", "I2": "2 Am at 3.17 Å and 1 Na at 3.18 Å"}, "lowest_mixture_of_other_formulas": [{"formula": "Am2I5", "space_group": "P2_1/m", "share_of_atoms": 0.583, "formation_energy_eV_per_atom": -1.519, "structure_is_by_analogy": true}, {"formula": "AmI2", "space_group": "Pnma", "share_of_atoms": 0.25, "formation_energy_eV_per_atom": -1.626, "structure_is_by_analogy": true}, {"formula": "NaI", "space_group": "Fm-3m", "share_of_atoms": 0.167, "formation_energy_eV_per_atom": -1.472, "structure_is_from": "the Materials Project"}], "energy_above_that_mixture_meV_per_atom": -9}, "notes_on_the_results": {"notes": ["The crystal's relaxation began in space group C2/m with 12 atoms in the primitive cell, and ended within 0.03 Å of the higher symmetry of space group R-3m.", "Through its 6 I, Na shares edges with 6 Am. Through its 6 I, Am shares edges with 2 Na and 4 Am.", "The strongest bonds, judged by their lengths, form layers, and the shortest contact between those is I–I at 4.28 Å.", "The formation energy is relative to bcc Na, double hcp Am (antiferromagnetic in r²SCAN+rVV10, unlike the real metal) and solid I₂.", "The AmI₂ in the mixture lies 5 meV per atom below a measured form, which is in space group P2_1/c (COD 4031505).", "No other structure of this formula was found to lie lower.", "The magnetic order is undecided, since the lowest states are too close to rank with confidence.", "Its Fermi level lies about 0.1 eV below a gap of about 1.4 eV, with 1 hole between them for every 12 atoms. DFT can miss strong correlation in the 5f bands of americium, so the real states at the Fermi level may be quite different.", "Spin–orbit coupling's change in the states at the Fermi level is so large that it may come from a sharp peak in the density of states, and is then unreliable."]}, "run_times": {"relaxation_and_ground_state": ["r²SCAN+rVV10 single point (12 atoms, 24 k-points, spin-polarised): 3.4 min on 4 vCPUs (Intel Xeon).", "r²SCAN+rVV10 single point, 7 runs (spin-polarised, light settings): from 19 s (12 atoms, 48 k-points) to 3.0 min (48 atoms, 12 k-points) on 16 vCPUs, summing to 8.6 min.", "r²SCAN+rVV10 relaxation, 7 runs (spin-polarised): from 85 s (12 atoms, 75 k-points, 3 steps) to 16 min (24 atoms, 98 k-points, 2 steps) on 16 vCPUs, summing to 55 min.", "r²SCAN+rVV10 single point with band energies, 2 runs (12 atoms, 196 k-points, spin-polarised): 3.5 min (bands at 5 k-points) and 3.7 min (bands at 149 k-points) on 16 vCPUs (Intel Xeon).", "r²SCAN+rVV10 single point with density of states (12 atoms, 48 k-points, 384-point k-mesh for the density of states, spin-polarised): 2.3 min on 16 vCPUs (Intel Xeon).", "r²SCAN+rVV10+SOC single point with density of states (12 atoms, 48 k-points, 384-point k-mesh for the density of states): 22 min on 16 vCPUs (Intel Xeon).", "Together these used 26 vCPU-hours."]}}